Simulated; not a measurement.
{"series": "Ge on the Si site of amorphous SiO₂ in a stack of HfO₂/SiO₂ on Si(001), by its depth at interface 2, the first interface of SiO₂ with HfO₂", "what_changes": "its depth, and with it the local bonds and strain, and the potential of any built-in field, which in a glass is an accident of this small cell", "about": "These values are gathered from the members' own records, and the series may have further members that aren't given here. A pair of members is compared in the methods that have both. The methods disagree on it if two put it in opposite orders, each by more than any stated margin, and it's otherwise too close to tell if one is within that margin. Signs are counted likewise. A percentage is null where the mean size is within the margin. Agreement between methods doesn't show that they're right.", "quantities": [{"quantity": "the formation energy of charge 0, in eV, with atoms exchanged with their elements", "methods_and_checks": ["Plane-wave PAW DFT, with waves that fade out about a cutoff of 510 eV and end at 561, the one k-point (¼, ¼, ¼) and 0.01 eV of Gaussian smearing. The meta-GGA r²SCAN and the screened hybrid HSE06 each relaxed all the atoms, at a fixed lattice. Each cell is a periodic stack of 200 to 350 atoms or so, and a charge's images are corrected for in a model of layered dielectrics. Each charge has the lowest form that a search found near that site with the charge kept at the defect. Where a level lies outside the stack's gap, one of its charges is only metastable, and may lie several eV over a form that gives its carrier to the bands. A layer's band edges are calculated apart, in the same functional on a k-mesh, and lined up by the potential at its inner atoms. They are the bulk material's, and lack a thin layer's confinement, though a monolayer's are those of the lone sheet. A crystal's have r²SCAN's shift from spin–orbit coupling, which nothing else has, and a glass's lie in the tails of its bands. Against 10 measured levels of dangling bonds at Si and SiC under SiO₂, HSE06 was 0.58 eV off on average (28% of the gap). That failed our check, as it did no better between like cases than predicting no change. On Si its +1/0 levels were on average 0.31 eV too low (28%), and its 0/−1 levels 0.13 eV too high (12%). On SiC those of a C adatom over a second-layer C, which may not be the measured centre, were 2.01 eV too high (62%). Against 46 measured levels of main-group defects in bulk crystals, placed in the middle of such stacks' channels, HSE06 gave a value for 43, and was 0.13 eV off on average (7% of the gap). That missed our marks, but beat predicting no change between like cases. Against 24 measured levels of transition metals placed likewise, HSE06 was 0.18 eV off on average (13% of the gap). That passed our check. Against 9 measured levels in insulators, which are less surely assigned, HSE06 gave a value for 7, and was 0.54 eV off on average (8% of the insulator's calculated gap), mostly too low. That missed our marks, but beat predicting no change between like cases. Against 36 measured valence offsets at insulators, HSE06 was 0.73 eV off on average (36% of their size), mostly too low. That missed our marks, but beat predicting no change between like cases. HSE06's isotropic hyperfine couplings were a median of 22% from 9 measured ones. That missed our marks, but beat predicting no change between like cases."], "members": [{"member": "2.5 Å into the amorphous SiO₂ from interface 2, the first interface of SiO₂ with HfO₂ (at Si254, which was bonded to four O)", "HSE06": 3.78, "HISS": 3.97, "r²SCAN": 3.87}, {"member": "1.2 Å into the amorphous SiO₂ from interface 2, the first interface of SiO₂ with HfO₂ (at Si282, which was bonded to four O)", "note": "In HSE06 these atoms have left their sites in the clean stack, by up to 1.8 Å: in charge −1 and −2, O139 and O252. The energies and levels of such a charge include that rearrangement. In HSE06's charge −2 the stack has rebonded well beyond the defect, and an atom over 5 Å away has moved by over 1 Å. Its energy and levels include that rearrangement.", "HSE06": 3.67, "HISS": 3.88, "r²SCAN": 3.74}, {"member": "0.7 Å into the amorphous SiO₂ from interface 2, the first interface of SiO₂ with HfO₂ (at Si269, which was bonded to four O)", "note": "In HSE06 these atoms have left their sites in the clean stack, by up to 1.5 Å: in charge −1 and −2, Ge290. The energies and levels of such a charge include that rearrangement. In HSE06's charge −2 the stack has rebonded well beyond the defect, and an atom over 5 Å away has moved by over 1 Å. Its energy and levels include that rearrangement. A cell of twice the area moves HSE06's energy of charge −2 by +0.47 eV, so the values aren't converged to better than that. In HSE06's charge 0 and −1 the atoms that have moved or rebonded reach nearly or right across the cell, so that form may need its own periodic images. ", "HSE06": 3.68, "HISS": 3.92, "r²SCAN": 3.7}, {"member": "0.2 Å into the amorphous HfO₂ from interface 2, the first interface of SiO₂ with HfO₂ (at Si135, which was bonded to four O)", "HSE06": 3.76, "HISS": 4.0, "r²SCAN": 3.81}], "agreement": {"margin": 0.05, "all methods": {"on_each_member's_sign": {"agree": 4, "disagree": 0}, "on_each_pair's_order": {"agree": 3, "disagree": 0, "too_close_to_tell": 3}}, "HISS against HSE06": {"on_each_member's_sign": {"agree": 4, "disagree": 0}, "on_each_pair's_order": {"agree": 3, "disagree": 0, "too_close_to_tell": 3}, "mean_difference": 0.22, "mean_absolute_difference_as_percent_of_the_mean_size": 5.9, "mean_absolute_difference_in_changes_between_members_as_percent_of_their_mean_size": 43.9}, "r²SCAN against HSE06": {"on_each_member's_sign": {"agree": 4, "disagree": 0}, "on_each_pair's_order": {"agree": 4, "disagree": 0, "too_close_to_tell": 2}, "mean_difference": 0.0575, "mean_absolute_difference_as_percent_of_the_mean_size": 1.5, "mean_absolute_difference_in_changes_between_members_as_percent_of_their_mean_size": 56.1}}}, {"quantity": "the level 0/−1, in eV over the valence edge of Si", "methods_and_checks": ["Plane-wave PAW DFT, with waves that fade out about a cutoff of 510 eV and end at 561, the one k-point (¼, ¼, ¼) and 0.01 eV of Gaussian smearing. The meta-GGA r²SCAN and the screened hybrid HSE06 each relaxed all the atoms, at a fixed lattice. Each cell is a periodic stack of 200 to 350 atoms or so, and a charge's images are corrected for in a model of layered dielectrics. Each charge has the lowest form that a search found near that site with the charge kept at the defect. Where a level lies outside the stack's gap, one of its charges is only metastable, and may lie several eV over a form that gives its carrier to the bands. A layer's band edges are calculated apart, in the same functional on a k-mesh, and lined up by the potential at its inner atoms. They are the bulk material's, and lack a thin layer's confinement, though a monolayer's are those of the lone sheet. A crystal's have r²SCAN's shift from spin–orbit coupling, which nothing else has, and a glass's lie in the tails of its bands. Against 10 measured levels of dangling bonds at Si and SiC under SiO₂, HSE06 was 0.58 eV off on average (28% of the gap). That failed our check, as it did no better between like cases than predicting no change. On Si its +1/0 levels were on average 0.31 eV too low (28%), and its 0/−1 levels 0.13 eV too high (12%). On SiC those of a C adatom over a second-layer C, which may not be the measured centre, were 2.01 eV too high (62%). Against 46 measured levels of main-group defects in bulk crystals, placed in the middle of such stacks' channels, HSE06 gave a value for 43, and was 0.13 eV off on average (7% of the gap). That missed our marks, but beat predicting no change between like cases. Against 24 measured levels of transition metals placed likewise, HSE06 was 0.18 eV off on average (13% of the gap). That passed our check. Against 9 measured levels in insulators, which are less surely assigned, HSE06 gave a value for 7, and was 0.54 eV off on average (8% of the insulator's calculated gap), mostly too low. That missed our marks, but beat predicting no change between like cases. Against 36 measured valence offsets at insulators, HSE06 was 0.73 eV off on average (36% of their size), mostly too low. That missed our marks, but beat predicting no change between like cases. HSE06's isotropic hyperfine couplings were a median of 22% from 9 measured ones. That missed our marks, but beat predicting no change between like cases."], "members": [{"member": "1.2 Å into the amorphous SiO₂ from interface 2, the first interface of SiO₂ with HfO₂ (at Si282, which was bonded to four O)", "note": "In HSE06 these two charges are never the lowest together. In HSE06 these atoms have left their sites in the clean stack, by up to 1.8 Å: in charge −1 and −2, O139 and O252. The energies and levels of such a charge include that rearrangement. In HSE06's charge −2 the stack has rebonded well beyond the defect, and an atom over 5 Å away has moved by over 1 Å. Its energy and levels include that rearrangement."}, {"member": "0.7 Å into the amorphous SiO₂ from interface 2, the first interface of SiO₂ with HfO₂ (at Si269, which was bonded to four O)", "note": "In HSE06 these two charges are never the lowest together. In HSE06 these atoms have left their sites in the clean stack, by up to 1.5 Å: in charge −1 and −2, Ge290. The energies and levels of such a charge include that rearrangement. In HSE06's charge −2 the stack has rebonded well beyond the defect, and an atom over 5 Å away has moved by over 1 Å. Its energy and levels include that rearrangement. A cell of twice the area moves HSE06's energy of charge −2 by +0.47 eV, so the values aren't converged to better than that. In HSE06's charge 0 and −1 the atoms that have moved or rebonded reach nearly or right across the cell, so that form may need its own periodic images. ", "HSE06": 0.72, "HISS": 1.04, "TASK": 0.48, "r²SCAN": 0.31}]}, {"quantity": "the level 0/−2, in eV over the valence edge of Si", "methods_and_checks": ["Plane-wave PAW DFT, with waves that fade out about a cutoff of 510 eV and end at 561, the one k-point (¼, ¼, ¼) and 0.01 eV of Gaussian smearing. The meta-GGA r²SCAN and the screened hybrid HSE06 each relaxed all the atoms, at a fixed lattice. Each cell is a periodic stack of 200 to 350 atoms or so, and a charge's images are corrected for in a model of layered dielectrics. Each charge has the lowest form that a search found near that site with the charge kept at the defect. Where a level lies outside the stack's gap, one of its charges is only metastable, and may lie several eV over a form that gives its carrier to the bands. A layer's band edges are calculated apart, in the same functional on a k-mesh, and lined up by the potential at its inner atoms. They are the bulk material's, and lack a thin layer's confinement, though a monolayer's are those of the lone sheet. A crystal's have r²SCAN's shift from spin–orbit coupling, which nothing else has, and a glass's lie in the tails of its bands. Against 10 measured levels of dangling bonds at Si and SiC under SiO₂, HSE06 was 0.58 eV off on average (28% of the gap). That failed our check, as it did no better between like cases than predicting no change. On Si its +1/0 levels were on average 0.31 eV too low (28%), and its 0/−1 levels 0.13 eV too high (12%). On SiC those of a C adatom over a second-layer C, which may not be the measured centre, were 2.01 eV too high (62%). Against 46 measured levels of main-group defects in bulk crystals, placed in the middle of such stacks' channels, HSE06 gave a value for 43, and was 0.13 eV off on average (7% of the gap). That missed our marks, but beat predicting no change between like cases. Against 24 measured levels of transition metals placed likewise, HSE06 was 0.18 eV off on average (13% of the gap). That passed our check. Against 9 measured levels in insulators, which are less surely assigned, HSE06 gave a value for 7, and was 0.54 eV off on average (8% of the insulator's calculated gap), mostly too low. That missed our marks, but beat predicting no change between like cases. Against 36 measured valence offsets at insulators, HSE06 was 0.73 eV off on average (36% of their size), mostly too low. That missed our marks, but beat predicting no change between like cases. HSE06's isotropic hyperfine couplings were a median of 22% from 9 measured ones. That missed our marks, but beat predicting no change between like cases."], "members": [{"member": "1.2 Å into the amorphous SiO₂ from interface 2, the first interface of SiO₂ with HfO₂ (at Si282, which was bonded to four O)", "note": "In HSE06 these atoms have left their sites in the clean stack, by up to 1.8 Å: in charge −1 and −2, O139 and O252. The energies and levels of such a charge include that rearrangement. In HSE06's charge −2 the stack has rebonded well beyond the defect, and an atom over 5 Å away has moved by over 1 Å. Its energy and levels include that rearrangement.", "HSE06": 0.72, "HISS": 1.0, "TASK": 0.49, "r²SCAN": 0.38}, {"member": "0.7 Å into the amorphous SiO₂ from interface 2, the first interface of SiO₂ with HfO₂ (at Si269, which was bonded to four O)", "note": "In HSE06 these atoms have left their sites in the clean stack, by up to 1.5 Å: in charge −1 and −2, Ge290. The energies and levels of such a charge include that rearrangement. In HSE06's charge −2 the stack has rebonded well beyond the defect, and an atom over 5 Å away has moved by over 1 Å. Its energy and levels include that rearrangement. A cell of twice the area moves HSE06's energy of charge −2 by +0.47 eV, so the values aren't converged to better than that. In HSE06's charge 0 and −1 the atoms that have moved or rebonded reach nearly or right across the cell, so that form may need its own periodic images. ", "HSE06": 0.18, "HISS": 0.4, "TASK": -0.05, "r²SCAN": -0.14}], "agreement": {"margin": 0.05, "HISS against HSE06": {"on_each_member's_sign": {"agree": 2, "disagree": 0}, "on_each_pair's_order": {"agree": 1, "disagree": 0}, "mean_difference": 0.25, "mean_absolute_difference_as_percent_of_the_mean_size": 55.6, "mean_absolute_difference_in_changes_between_members_as_percent_of_their_mean_size": 11.1}, "TASK against HSE06": {"on_each_member's_sign": {"agree": 1, "disagree": 0, "too_close_to_tell": 1}, "on_each_pair's_order": {"agree": 1, "disagree": 0}, "mean_difference": -0.23, "mean_absolute_difference_as_percent_of_the_mean_size": 51.1, "mean_absolute_difference_in_changes_between_members_as_percent_of_their_mean_size": 0.0}, "r²SCAN against HSE06": {"on_each_member's_sign": {"agree": 1, "disagree": 1}, "on_each_pair's_order": {"agree": 1, "disagree": 0}, "mean_difference": -0.33, "mean_absolute_difference_as_percent_of_the_mean_size": 73.3, "mean_absolute_difference_in_changes_between_members_as_percent_of_their_mean_size": 3.7}}}, {"quantity": "the level −1/−2, in eV over the valence edge of Si", "methods_and_checks": ["Plane-wave PAW DFT, with waves that fade out about a cutoff of 510 eV and end at 561, the one k-point (¼, ¼, ¼) and 0.01 eV of Gaussian smearing. The meta-GGA r²SCAN and the screened hybrid HSE06 each relaxed all the atoms, at a fixed lattice. Each cell is a periodic stack of 200 to 350 atoms or so, and a charge's images are corrected for in a model of layered dielectrics. Each charge has the lowest form that a search found near that site with the charge kept at the defect. Where a level lies outside the stack's gap, one of its charges is only metastable, and may lie several eV over a form that gives its carrier to the bands. A layer's band edges are calculated apart, in the same functional on a k-mesh, and lined up by the potential at its inner atoms. They are the bulk material's, and lack a thin layer's confinement, though a monolayer's are those of the lone sheet. A crystal's have r²SCAN's shift from spin–orbit coupling, which nothing else has, and a glass's lie in the tails of its bands. Against 10 measured levels of dangling bonds at Si and SiC under SiO₂, HSE06 was 0.58 eV off on average (28% of the gap). That failed our check, as it did no better between like cases than predicting no change. On Si its +1/0 levels were on average 0.31 eV too low (28%), and its 0/−1 levels 0.13 eV too high (12%). On SiC those of a C adatom over a second-layer C, which may not be the measured centre, were 2.01 eV too high (62%). Against 46 measured levels of main-group defects in bulk crystals, placed in the middle of such stacks' channels, HSE06 gave a value for 43, and was 0.13 eV off on average (7% of the gap). That missed our marks, but beat predicting no change between like cases. Against 24 measured levels of transition metals placed likewise, HSE06 was 0.18 eV off on average (13% of the gap). That passed our check. Against 9 measured levels in insulators, which are less surely assigned, HSE06 gave a value for 7, and was 0.54 eV off on average (8% of the insulator's calculated gap), mostly too low. That missed our marks, but beat predicting no change between like cases. Against 36 measured valence offsets at insulators, HSE06 was 0.73 eV off on average (36% of their size), mostly too low. That missed our marks, but beat predicting no change between like cases. HSE06's isotropic hyperfine couplings were a median of 22% from 9 measured ones. That missed our marks, but beat predicting no change between like cases."], "members": [{"member": "1.2 Å into the amorphous SiO₂ from interface 2, the first interface of SiO₂ with HfO₂ (at Si282, which was bonded to four O)", "note": "In HSE06 these two charges are never the lowest together. In HSE06 these atoms have left their sites in the clean stack, by up to 1.8 Å: in charge −1 and −2, O139 and O252. The energies and levels of such a charge include that rearrangement. In HSE06's charge −2 the stack has rebonded well beyond the defect, and an atom over 5 Å away has moved by over 1 Å. Its energy and levels include that rearrangement.", "HSE06": -0.02, "HISS": 0.19, "TASK": -0.15, "r²SCAN": -0.25}, {"member": "0.7 Å into the amorphous SiO₂ from interface 2, the first interface of SiO₂ with HfO₂ (at Si269, which was bonded to four O)", "note": "In HSE06 these two charges are never the lowest together. In HSE06 these atoms have left their sites in the clean stack, by up to 1.5 Å: in charge −1 and −2, Ge290. The energies and levels of such a charge include that rearrangement. In HSE06's charge −2 the stack has rebonded well beyond the defect, and an atom over 5 Å away has moved by over 1 Å. Its energy and levels include that rearrangement. A cell of twice the area moves HSE06's energy of charge −2 by +0.47 eV, so the values aren't converged to better than that. In HSE06's charge 0 and −1 the atoms that have moved or rebonded reach nearly or right across the cell, so that form may need its own periodic images. ", "HSE06": -0.36, "HISS": -0.23, "TASK": -0.58, "r²SCAN": -0.59}], "agreement": {"margin": 0.05, "HISS against HSE06": {"on_each_member's_sign": {"agree": 1, "disagree": 0, "too_close_to_tell": 1}, "on_each_pair's_order": {"agree": 1, "disagree": 0}, "mean_difference": 0.17, "mean_absolute_difference_as_percent_of_the_mean_size": 89.5, "mean_absolute_difference_in_changes_between_members_as_percent_of_their_mean_size": 23.5}, "TASK against HSE06": {"on_each_member's_sign": {"agree": 1, "disagree": 0, "too_close_to_tell": 1}, "on_each_pair's_order": {"agree": 1, "disagree": 0}, "mean_difference": -0.175, "mean_absolute_difference_as_percent_of_the_mean_size": 92.1, "mean_absolute_difference_in_changes_between_members_as_percent_of_their_mean_size": 26.5}, "r²SCAN against HSE06": {"on_each_member's_sign": {"agree": 1, "disagree": 0, "too_close_to_tell": 1}, "on_each_pair's_order": {"agree": 1, "disagree": 0}, "mean_difference": -0.23, "mean_absolute_difference_as_percent_of_the_mean_size": 121.1, "mean_absolute_difference_in_changes_between_members_as_percent_of_their_mean_size": 0.0}}}, {"quantity": "the formation energy of charge −1, in eV, with atoms exchanged with their elements and the Fermi level at the valence edge of Si", "methods_and_checks": ["Plane-wave PAW DFT, with waves that fade out about a cutoff of 510 eV and end at 561, the one k-point (¼, ¼, ¼) and 0.01 eV of Gaussian smearing. The meta-GGA r²SCAN and the screened hybrid HSE06 each relaxed all the atoms, at a fixed lattice. Each cell is a periodic stack of 200 to 350 atoms or so, and a charge's images are corrected for in a model of layered dielectrics. Each charge has the lowest form that a search found near that site with the charge kept at the defect. Where a level lies outside the stack's gap, one of its charges is only metastable, and may lie several eV over a form that gives its carrier to the bands. A layer's band edges are calculated apart, in the same functional on a k-mesh, and lined up by the potential at its inner atoms. They are the bulk material's, and lack a thin layer's confinement, though a monolayer's are those of the lone sheet. A crystal's have r²SCAN's shift from spin–orbit coupling, which nothing else has, and a glass's lie in the tails of its bands. Against 10 measured levels of dangling bonds at Si and SiC under SiO₂, HSE06 was 0.58 eV off on average (28% of the gap). That failed our check, as it did no better between like cases than predicting no change. On Si its +1/0 levels were on average 0.31 eV too low (28%), and its 0/−1 levels 0.13 eV too high (12%). On SiC those of a C adatom over a second-layer C, which may not be the measured centre, were 2.01 eV too high (62%). Against 46 measured levels of main-group defects in bulk crystals, placed in the middle of such stacks' channels, HSE06 gave a value for 43, and was 0.13 eV off on average (7% of the gap). That missed our marks, but beat predicting no change between like cases. Against 24 measured levels of transition metals placed likewise, HSE06 was 0.18 eV off on average (13% of the gap). That passed our check. Against 9 measured levels in insulators, which are less surely assigned, HSE06 gave a value for 7, and was 0.54 eV off on average (8% of the insulator's calculated gap), mostly too low. That missed our marks, but beat predicting no change between like cases. Against 36 measured valence offsets at insulators, HSE06 was 0.73 eV off on average (36% of their size), mostly too low. That missed our marks, but beat predicting no change between like cases. HSE06's isotropic hyperfine couplings were a median of 22% from 9 measured ones. That missed our marks, but beat predicting no change between like cases."], "members": [{"member": "1.2 Å into the amorphous SiO₂ from interface 2, the first interface of SiO₂ with HfO₂ (at Si282, which was bonded to four O)", "note": "In HSE06 these atoms have left their sites in the clean stack, by up to 1.8 Å: in charge −1 and −2, O139 and O252. The energies and levels of such a charge include that rearrangement. In HSE06's charge −2 the stack has rebonded well beyond the defect, and an atom over 5 Å away has moved by over 1 Å. Its energy and levels include that rearrangement.", "HSE06": 5.13, "HISS": 5.69, "r²SCAN": 4.74}, {"member": "0.7 Å into the amorphous SiO₂ from interface 2, the first interface of SiO₂ with HfO₂ (at Si269, which was bonded to four O)", "note": "In HSE06 these atoms have left their sites in the clean stack, by up to 1.5 Å: in charge −1 and −2, Ge290. The energies and levels of such a charge include that rearrangement. In HSE06's charge −2 the stack has rebonded well beyond the defect, and an atom over 5 Å away has moved by over 1 Å. Its energy and levels include that rearrangement. A cell of twice the area moves HSE06's energy of charge −2 by +0.47 eV, so the values aren't converged to better than that. In HSE06's charge 0 and −1 the atoms that have moved or rebonded reach nearly or right across the cell, so that form may need its own periodic images. ", "HSE06": 4.4, "HISS": 4.96, "r²SCAN": 4.0}], "agreement": {"margin": 0.05, "all methods": {"on_each_member's_sign": {"agree": 2, "disagree": 0}, "on_each_pair's_order": {"agree": 1, "disagree": 0}}, "HISS against HSE06": {"on_each_member's_sign": {"agree": 2, "disagree": 0}, "on_each_pair's_order": {"agree": 1, "disagree": 0}, "mean_difference": 0.56, "mean_absolute_difference_as_percent_of_the_mean_size": 11.8, "mean_absolute_difference_in_changes_between_members_as_percent_of_their_mean_size": 0.0}, "r²SCAN against HSE06": {"on_each_member's_sign": {"agree": 2, "disagree": 0}, "on_each_pair's_order": {"agree": 1, "disagree": 0}, "mean_difference": -0.395, "mean_absolute_difference_as_percent_of_the_mean_size": 8.3, "mean_absolute_difference_in_changes_between_members_as_percent_of_their_mean_size": 1.4}}}, {"quantity": "the formation energy of charge −2, in eV, with atoms exchanged with their elements and the Fermi level at the valence edge of Si", "methods_and_checks": ["Plane-wave PAW DFT, with waves that fade out about a cutoff of 510 eV and end at 561, the one k-point (¼, ¼, ¼) and 0.01 eV of Gaussian smearing. The meta-GGA r²SCAN and the screened hybrid HSE06 each relaxed all the atoms, at a fixed lattice. Each cell is a periodic stack of 200 to 350 atoms or so, and a charge's images are corrected for in a model of layered dielectrics. Each charge has the lowest form that a search found near that site with the charge kept at the defect. Where a level lies outside the stack's gap, one of its charges is only metastable, and may lie several eV over a form that gives its carrier to the bands. A layer's band edges are calculated apart, in the same functional on a k-mesh, and lined up by the potential at its inner atoms. They are the bulk material's, and lack a thin layer's confinement, though a monolayer's are those of the lone sheet. A crystal's have r²SCAN's shift from spin–orbit coupling, which nothing else has, and a glass's lie in the tails of its bands. Against 10 measured levels of dangling bonds at Si and SiC under SiO₂, HSE06 was 0.58 eV off on average (28% of the gap). That failed our check, as it did no better between like cases than predicting no change. On Si its +1/0 levels were on average 0.31 eV too low (28%), and its 0/−1 levels 0.13 eV too high (12%). On SiC those of a C adatom over a second-layer C, which may not be the measured centre, were 2.01 eV too high (62%). Against 46 measured levels of main-group defects in bulk crystals, placed in the middle of such stacks' channels, HSE06 gave a value for 43, and was 0.13 eV off on average (7% of the gap). That missed our marks, but beat predicting no change between like cases. Against 24 measured levels of transition metals placed likewise, HSE06 was 0.18 eV off on average (13% of the gap). That passed our check. Against 9 measured levels in insulators, which are less surely assigned, HSE06 gave a value for 7, and was 0.54 eV off on average (8% of the insulator's calculated gap), mostly too low. That missed our marks, but beat predicting no change between like cases. Against 36 measured valence offsets at insulators, HSE06 was 0.73 eV off on average (36% of their size), mostly too low. That missed our marks, but beat predicting no change between like cases. HSE06's isotropic hyperfine couplings were a median of 22% from 9 measured ones. That missed our marks, but beat predicting no change between like cases."], "members": [{"member": "1.2 Å into the amorphous SiO₂ from interface 2, the first interface of SiO₂ with HfO₂ (at Si282, which was bonded to four O)", "note": "In HSE06 these atoms have left their sites in the clean stack, by up to 1.8 Å: in charge −1 and −2, O139 and O252. The energies and levels of such a charge include that rearrangement. In HSE06's charge −2 the stack has rebonded well beyond the defect, and an atom over 5 Å away has moved by over 1 Å. Its energy and levels include that rearrangement.", "HSE06": 5.12, "HISS": 5.88, "r²SCAN": 4.5}, {"member": "0.7 Å into the amorphous SiO₂ from interface 2, the first interface of SiO₂ with HfO₂ (at Si269, which was bonded to four O)", "note": "In HSE06 these atoms have left their sites in the clean stack, by up to 1.5 Å: in charge −1 and −2, Ge290. The energies and levels of such a charge include that rearrangement. In HSE06's charge −2 the stack has rebonded well beyond the defect, and an atom over 5 Å away has moved by over 1 Å. Its energy and levels include that rearrangement. A cell of twice the area moves HSE06's energy of charge −2 by +0.47 eV, so the values aren't converged to better than that. In HSE06's charge 0 and −1 the atoms that have moved or rebonded reach nearly or right across the cell, so that form may need its own periodic images. ", "HSE06": 4.03, "HISS": 4.73, "r²SCAN": 3.41}], "agreement": {"margin": 0.05, "all methods": {"on_each_member's_sign": {"agree": 2, "disagree": 0}, "on_each_pair's_order": {"agree": 1, "disagree": 0}}, "HISS against HSE06": {"on_each_member's_sign": {"agree": 2, "disagree": 0}, "on_each_pair's_order": {"agree": 1, "disagree": 0}, "mean_difference": 0.73, "mean_absolute_difference_as_percent_of_the_mean_size": 16.0, "mean_absolute_difference_in_changes_between_members_as_percent_of_their_mean_size": 5.5}, "r²SCAN against HSE06": {"on_each_member's_sign": {"agree": 2, "disagree": 0}, "on_each_pair's_order": {"agree": 1, "disagree": 0}, "mean_difference": -0.62, "mean_absolute_difference_as_percent_of_the_mean_size": 13.6, "mean_absolute_difference_in_changes_between_members_as_percent_of_their_mean_size": 0.0}}}]}